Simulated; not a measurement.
{"formula": "Ba2As2Te5", "space_group": "P2_1", "property": "spin–orbit splittings at the band edges", "method": {"name": "r²SCAN with spin–orbit coupling", "program": "dft", "known_error": "In our tests on 11 semiconductors with no atom heavier than tellurium, r²SCAN's split-off energies were typically 5% under the measured ones (in Carrier and Wei, arXiv:cond-mat/0403409), while its gaps are usually too narrow, and its spin splittings have had only one test against measurement (Sakano et al., arXiv:1205.3005)."}, "notes": ["The bands, and so the gap, were made self-consistent with spin–orbit coupling, with no atom moved.", "Coordinates of k are in the reciprocal axes of the conventional cell."], "caution": "The crystal's structure or ground state is in some doubt; see the notes after the results.", "structure": {"cell": {"a": 9.91, "b": 13.246, "c": 10.715, "beta": 117.32}, "sites": [["Ba", "2a", 0.0798, 0, 0.1427], ["Ba", "2a", 0.1772, 0.3447, 0.3442], ["Ba", "2a", 0.3266, 0.8429, 0.6456], ["Ba", "2a", 0.4158, 0.4924, 0.8421], ["As", "2a", 0.0375, 0.5694, 0.5067], ["As", "2a", 0.212, 0.2694, 1.0005], ["As", "2a", 0.2245, 0.1498, 0.7455], ["As", "2a", 0.3901, 0.6938, 0.2596], ["Te", "2a", 0.0573, 0.3831, 0.6121], ["Te", "2a", 0.0633, 0.75, 0.0242], ["Te", "2a", 0.1126, 0.6684, 0.7392], ["Te", "2a", 0.2016, 0.9782, 0.8623], ["Te", "2a", 0.2725, 0.5958, 0.4633], ["Te", "2a", 0.2999, 0.4516, 0.1067], ["Te", "2a", 0.332, 0.1079, 0.5641], ["Te", "2a", 0.3772, 0.1716, 0.237], ["Te", "2a", 0.4388, 0.8742, 0.3719], ["Te", "2a", 0.4974, 0.7214, 0.0693]], "relaxed_in": "r²SCAN+rVV10", "starting_structure": "a guess, made by putting other elements into another crystal's structure, and relaxing or resizing it with learned potentials"}, "values": {"r²SCAN_gap_without_the_coupling_eV": 0.44, "r²SCAN_gap_with_the_coupling_eV": 0.39, "valence_top_at": "near k = (0, 0.17, 0)", "conduction_bottom_at": "Γ", "valence_spin_splitting_meV": 18, "conduction_spin_splitting_meV": 0, "conduction_spin_splitting_coefficient_α_eV_Å": 0.11}, "ground_state": {"method": "r²SCAN+rVV10", "program": "dft", "energy_above_hull_meV_per_atom": 6, "magnetic_order": "none"}, "notes_on_the_results": {"notes": ["Without the coupling, neither edge is a threefold level that lies clear of the other bands, so no split-off energy is given.", "Spins at the valence edge: the band's two branches lie 18 meV apart. The edge lies 0.079 Å⁻¹ from Γ, where time reversal makes them meet, and 10 meV higher than the band there. The mean of the two branches is higher at the edge too, and without the coupling the edge already lies 0.16 Å⁻¹ from Γ. So it has been moved by something besides the splitting, and no linear coefficient describes it. Close to Γ the band's branches part by 2αk, with α of 0.19 eV Å along [2 0 3], 0.14 along [0 1 0], and 0.08 at right angles to both, which doesn't count as the edge's.", "Spins at the conduction edge: the band's two branches lie within 1 meV of each other. Near Γ they part by 2αk, with a linear coefficient α of 0.11 eV Å along [1 0 3] and next to nothing across it. The spins keep mostly to one axis, along [2 0 −1]. Their component along it makes up 92% of their squared length, with each direction of k weighted by its splitting squared. Rashba's pattern makes up 20% of the spins' squared length, with the same weights.", "The remaining notes are on the crystal's structure and ground state.", "The ground state's band edges weren't searched for again with spin–orbit coupling, so its gap with that may be too wide.", "In r²SCAN+rVV10, a gap as narrow as this crystal's is often half the real one, or less."]}, "run_times": {"this_property": ["r²SCAN single point (36 atoms, 8 k-points): 68 s on 4 vCPUs (Intel Xeon).", "r²SCAN single point (36 atoms, 45 k-points): 33 s on 16 vCPUs (AMD EPYC).", "r²SCAN single point with band energies, 2 runs (36 atoms, 24 k-points): 43 s (bands at 20 k-points) and 1.7 min (bands at 69 k-points) on 16 vCPUs (AMD EPYC).", "r²SCAN+SOC single point with band energies (36 atoms, 16 k-points, with a search for the band edges over many further k-points): 17 min on 16 vCPUs (Intel Xeon).", "Together these used 5.4 vCPU-hours."]}}